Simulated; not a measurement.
{"formula": "Cs2Pt3NpS6", "space_group": "Fmmm", "property": "refractive index and optical absorption", "method": {"name": "r²SCAN+rVV10 by independent particles, moved to HSE06's gap, without excitons, local fields, phonons or spin–orbit coupling", "program": "dft", "known_error": "We have no test on magnets, and in our tests on 54 other crystals with direct gaps over 1.2 eV, it missed the refractive index measured below the gap by 3% on average."}, "notes": ["In a magnet one shift for all transitions is crude, and those within an ion's own shell, which colour many such crystals, are missing. With Np, spin–orbit coupling could lower the edge by anything from almost nothing to about 1.2 eV, and no value from this spectrum is corrected for that. If p, d or f levels of Pt and Np form a band edge, spin–orbit coupling mixes them, which can brighten a weak or forbidden transition, though not one that parity forbids, and can shrink the spread between polarisations. r²SCAN+rVV10 misplaces the f levels of Np, so the transitions from or to them are unreliable.", "Spin–orbit coupling, which is left out, splits a partly filled f shell, and may change the gap and this spectrum markedly.", "The onsets share the error of HSE06's gap. We have no test on such magnets, and in our tests on four magnetic dioxides of actinides HSE06 missed the measured gap by 0.3 eV on average.", "Coordinates of k are in the reciprocal axes of the conventional cell.", "The remaining notes are on the crystal's structure and ground state.", "A partly filled 5f shell has several states in r²SCAN, and a calculation can end in one that is up to 0.1 eV per atom above the lowest, with another gap and another ranking of the magnetic orders.", "The ground state's moments on neptunium are the spins alone, without the orbital moments that spin–orbit coupling brings. The real moments on neptunium, and their order, may be quite different, or they may vanish.", "r²SCAN puts the filled 5f levels of neptunium too high and the empty ones too low, so the real gap may be much wider than r²SCAN's.", "With spin–orbit coupling a gap in r²SCAN+rVV10 is usually too narrow, so it needn't be nearer the real one than the gap without.", "r²SCAN+rVV10 can choose the wrong magnetic order, or give one to a crystal that really has none."], "caution": "Some of these results are doubtful; see the notes after them.", "structure": {"cell": {"a": 9.731, "b": 14.958, "c": 17.008}, "sites": [["Cs", "8f", 0.25, 0.25, 0.25], ["Cs", "8h", 0, 0.1975, 0], ["Pt", "8g", 0.3317, 0, 0], ["Pt", "16n", 0.1649, 0, 0.1594], ["Np", "8i", 0, 0, 0.3294], ["S", "16m", 0, 0.1068, 0.1974], ["S", "32p", 0.1894, 0.1068, 0.4]], "relaxed_in": "r²SCAN+rVV10", "starting_structure": "a guess, made by putting other elements into another crystal's structure, and relaxing or resizing it with learned potentials"}, "values": {"refractive_index_at_long_wavelengths": 2.58, "electronic_permittivity": 6.68, "refractive_index_at_589_nm": 3.1, "refractive_index_at_589_nm_by_polarisation": {"along a": 3.25, "along b": 2.56, "along c": 3.41}, "birefringence_at_long_wavelengths": 0.291, "birefringence_at_589_nm": 0.858, "abbe_number": null, "onset_of_direct_absorption_at_1_per_μm_eV": 2.12, "onset_above_band_gap_eV": 0.1, "onset_of_direct_absorption_at_10_per_μm_eV": 2.21, "direct_absorption_at_589_nm_per_μm": 0.63, "efficiency_of_an_ideal_solar_cell_0.5_μm_thick_by_direct_absorption_percent": 19.7}, "ground_state": {"method": "r²SCAN+rVV10", "program": "dft", "energy_above_hull_meV_per_atom": 0, "magnetic_order": "antiferromagnetic"}, "notes_on_the_results": {"notes": ["Every transition is moved up by 0.95 eV, which makes the least direct gap 2.04 eV, as in HSE06. That is also its band gap, to within 0.02 eV.", "The transition across r²SCAN+rVV10's least direct gap, at a point near k = (0.29, 0, 1), is forbidden or nearly so: its Kane energy 2|p|²/m is under 0.01 eV. The first transition at that point whose mean Kane energy is 1 eV or more lies 2.54 eV higher.", "Some polarisation reaches 1 per μm at 2.11 eV, and at 2.29 eV all of them do, a spread of 0.19 eV. By axis, it is first reached at 2.11 eV along a, 2.29 eV along b and 2.13 eV along c.", "Up to 9 eV, the mean ε₂, smoothed by 0.1 eV, has peaks of 2.6 at 2.5 eV, 8.0 at 3.8 eV, 6.8 at 5.2 eV and 6.5 at 8.1 eV.", "Light of 589 nm lies above the direct gap, so the index there is the real part of a complex one, which we haven't tested and which can change fast with the wavelength. The mean index rises by 0.0373 from 656 to 486 nm, for an Abbe number of 56.5, which doesn't count, since the crystal absorbs at or near those wavelengths.", "Sunlight (AM1.5G) offers 14.0 mA/cm² above the band gap of 2.02 eV, of which a film 500 nm thick on a mirror, with no reflection at its front, absorbs 12.4. With only the radiative loss of a perfect absorber with that gap, a film's efficiency would be 19.7%."]}, "run_times": {"this_property": ["HSE06 single point with band energies, 2 runs (24 atoms, 3×3×3 k-mesh, bands at 7 k-points, spin-polarised): 10 to 18 min each on 32 vCPUs (Intel Xeon).", "PBEsol+U single point, 2 runs (24 atoms, 4 k-points, spin-polarised): 34 to 92 s each on 4 vCPUs (Intel Xeon).", "PBEsol+U search for the lowest filling of the orbitals (24 atoms, 4 k-points, spin-polarised, light settings): 2.2 min on 4 vCPUs (Intel Xeon).", "r²SCAN+rVV10 single point with independent-particle optics, 2 runs (24 atoms, 72 k-points, spin-polarised): 2.4 min (1 k-point for the optics, 90 empty bands) and 3.5 h (166 empty bands, k·p interpolation between the k-points) on 16 vCPUs (Intel Xeon).", "Together these used 73 vCPU-hours."]}}